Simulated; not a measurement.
{"reaction": "PH2(iPr) → PH2 + iPr", "what": "Loss of iPr from isopropylphosphine as a radical, in the gas", "ligands": {"iPr": "isopropyl"}, "about": "Each species is calculated as one uncharged molecule in vacuum, in its lowest form found, whatever its form in a real solid, liquid or vapour. Molecules are chosen to fill series, and some have never been made.", "series": ["Loss of iPr from MH2(iPr) as a radical, in the gas", "Loss of X from PH2X as a radical, in the gas", "Loss of iPr from P(iPr)Z2 as a radical, in the gas"], "method": {"program": "The DFT code, in Gaussian basis sets, with all electrons and scalar relativity (X2C).", "structures": "Shapes, conformers and spins were searched with the learned potential OrbMol-v2. The lowest few of each spin were then relaxed in PBE0-D3(BJ), which also gave the harmonic vibrations. That used x2c-TZVPPall on C and H, and the energies' basis on other atoms.", "energies": "Single points on those structures, each with a search for lower electronic states, in x2c-TZVPPall (quadruple zeta from K on) with added diffuse functions, and with no counterpoise correction. Open shells are unrestricted, and so is a singlet where that lowers it. Each species has the spin that is lowest in ωB97M-V, which is the main method. ωB97M(2) is a double hybrid.", "CCSD(T)": "On restricted Hartree–Fock orbitals, in x2c-TZVPPall, plus MP2's change on going to x2c-QZVPPall with added diffuse functions. Hf to Hg instead have cc-pwCVTZ-PP and cc-pwCVQZ-PP, with core potentials. The valence is correlated, with any shells just under it, and the rest is frozen. It isn't extrapolated to a complete basis.", "thermal_terms": "An ideal gas at 1 bar, of rigid rotors with PBE0-D3(BJ)'s unscaled harmonic vibrations. The entropy of modes under about 100 cm⁻¹ is damped by Grimme's formula. Only one conformer counts, so entropies and free energies of floppy molecules are rough. All the methods share these terms, and the spin–orbit shift.", "charges_and_bond_orders": "Intrinsic charges and spin populations come from the DFT code's own form of intrinsic atomic orbitals, and bond orders are Wiberg–Mayer indices in similar orbitals.", "spin_orbit_coupling": "Only degenerate radicals' first-order lowering is counted, from their PBE0 orbitals, or for a free atom from the DFT code's built-in PBE atom."}, "check_against_measurements": "On 36 measured main-group bond enthalpies (nearly all to H, halogens or alkyls, and none of them to Ga or In), ωB97M-V is off by a mean of 10 kJ/mol (3.1%), and passes the marks that were set beforehand. Its changes between like molecules are 18% off, and 40 of the 40 clear ones have the right sign. The other methods' mean errors are PBE0-D3(BJ) 4.7% on 39, r²SCAN-D4 5.4% on 39, ωB97M(2) 3.3%, CCSD(T) 3.3% on 38. Cases that the two ωB97M functionals were probably fitted to don't count for those.", "check_of_the_search": "Of 139 random reactions that were searched again, with 2.5 times the effort and other random starts, 0 of 263 species and 2 of 32 saddles came out over 4 kJ/mol lower. The largest fall in a barrier was 41 kJ/mol (13%). The reaction enthalpies moved by a mean of 0.1 kJ/mol (0.04%). That leaves out 1 whose repeat hadn't ended.", "products_less_reactants": {"enthalpy_at_298_K_kJ_per_mol": {"ωB97M-V": 284.5, "PBE0-D3(BJ)": 270.3, "r²SCAN-D4": 251.1, "ωB97M(2)": 289.3, "CCSD(T)": 281.1}, "agreement": "The 5 values agree on its sign. They span 38 kJ/mol, or 13% of ωB97M-V's.", "its_parts_kJ_per_mol": {"ωB97M-V electronic energy": 303.4, "spin–orbit shift": 0.0, "PBE0-D3(BJ) zero-point energy": -26.4, "heating to 298 K": 7.4}, "PBE0-D3(BJ)_entropy_at_298_K_J_per_mol_K": 176, "ωB97M-V_Gibbs_energy_at_1_bar_kJ_per_mol": {"298 K": 232, "500 K": 197, "700 K": 162}, "D3(BJ)_dispersion's_part_of_PBE0's_value_kJ_per_mol": 10.2}, "the_broken_bond_in_PBE0-D3(BJ)": {"ligand": "iPr", "distances_Å": {"P–C": 1.862}, "bond_order": 0.97, "relaxed_force_constant_N_per_m": 260, "ligand's_intrinsic_charge_e": -0.12, "ligand's_Bader_charge_e": -0.42, "electronic_energy_to_part_the_unrelaxed_fragments_kJ_per_mol": 323, "their_relaxation_afterwards_kJ_per_mol": {"the rest": 0, "the ligand": -34}}, "ceilings_on_the_rate": {"method": "A rough ceiling, as no path was searched: the equilibrium constant, times the rate at which the two products would rejoin if every collision of hard spheres 5 Å across did so, and at most kT/h. A barrier to rejoining, a change of spin or the need to line up makes the real rate lower, perhaps by powers of ten. It's the forward rate alone, in the high-pressure limit, so a small molecule at a reactor's pressure can be far slower, and a surface far faster. The rates aren't checked against measurements, and an error of 10 kJ/mol changes one 8-fold at 300 °C. The methods share their entropies, whose error can be tenfold too, and isn't in the spread.", "200 °C": {"log10_of_the_rate_per_s": {"ωB97M-V": -12.3, "PBE0-D3(BJ)": -10.7, "r²SCAN-D4": -8.6, "ωB97M(2)": -12.8, "CCSD(T)": -11.9}, "spread_across_methods_in_powers_of_ten": 4.2, "in_ωB97M-V": {"set_by": "the products' parting", "ΔH_kJ_per_mol": 285, "log10_of_the_prefactor_of_exp(−ΔH/RT)_per_s": 19.2}}, "300 °C": {"log10_of_the_rate_per_s": {"ωB97M-V": -6.9, "PBE0-D3(BJ)": -5.6, "r²SCAN-D4": -3.8, "ωB97M(2)": -7.3, "CCSD(T)": -6.5}, "spread_across_methods_in_powers_of_ten": 3.5, "in_ωB97M-V": {"set_by": "the products' parting", "ΔH_kJ_per_mol": 285, "log10_of_the_prefactor_of_exp(−ΔH/RT)_per_s": 19.1}}, "400 °C": {"log10_of_the_rate_per_s": {"ωB97M-V": -3.1, "PBE0-D3(BJ)": -2.0, "r²SCAN-D4": -0.5, "ωB97M(2)": -3.4, "CCSD(T)": -2.8}, "spread_across_methods_in_powers_of_ten": 3.0, "in_ωB97M-V": {"set_by": "the products' parting", "ΔH_kJ_per_mol": 284, "log10_of_the_prefactor_of_exp(−ΔH/RT)_per_s": 19.0}}}, "species": [{"species": "PH2(iPr)", "name": "isopropylphosphine", "formula": "C3H9P", "spin": "singlet", "starts_relaxed": {"by the learned potential": 24, "by DFT, until clearly higher": 2}, "in_PBE0-D3(BJ)": {"bonds_to_the_centre": [{"ligand": "H", "count": 2, "distances_Å": {"P–H": 1.421}, "bond_order": 0.98, "relaxed_force_constant_N_per_m": 327, "ligand's_intrinsic_charge_e": -0.01}, {"ligand": "iPr", "count": 1, "distances_Å": {"P–C": 1.862}, "bond_order": 0.97, "relaxed_force_constant_N_per_m": 260, "ligand's_intrinsic_charge_e": -0.12}], "angles_degrees": {"C–P–H": [97, 98], "H–P–H": [93]}, "centre's_charge_e": {"intrinsic": 0.15, "Bader": 1.45}, "dipole_moment_D": 1.33, "highest_filled_level_eV": -7.08, "orbital_gap_eV": 6.82, "zero_point_energy_kJ_per_mol": 292.7, "entropy_at_298_K_J_per_mol_K": 323, "strongest_harmonic_infrared_bands_[cm⁻¹,km/mol]": [[2378, 50], [2390, 68], [3035, 64], [3105, 52], [3124, 39]], "atoms_Å": "P 0.000 0.000 0.000; H -0.527 -0.908 -0.958; H -0.457 1.140 -0.718; C -1.233 1.043 2.238; C -1.409 -0.072 1.215; C -2.788 -0.035 0.578; H -1.331 2.024 1.763; H -1.999 0.977 3.014; H -0.256 1.002 2.721; H -1.278 -1.032 1.727; H -2.938 0.904 0.040; H -3.570 -0.110 1.340; H -2.927 -0.851 -0.131"}}, {"species": "PH2", "name": "phosphorus dihydride", "formula": "H2P", "spin": "doublet", "⟨S²⟩_in_ωB97M-V": 0.753, "starts_relaxed": {"by the learned potential": 8, "by DFT, until clearly higher": 3}, "in_PBE0-D3(BJ)": {"bonds_to_the_centre": [{"ligand": "H", "count": 2, "distances_Å": {"P–H": 1.423}, "bond_order": 1.0, "relaxed_force_constant_N_per_m": 329, "ligand's_intrinsic_charge_e": 0.01}], "angles_degrees": {"H–P–H": [91]}, "centre's_charge_e": {"intrinsic": -0.02, "Bader": 1.03}, "centre's_intrinsic_spin_population": 1.05, "dipole_moment_D": 0.58, "highest_filled_level_eV": -7.24, "orbital_gap_eV": 4.13, "zero_point_energy_kJ_per_mol": 35.3, "entropy_at_298_K_J_per_mol_K": 213, "strongest_harmonic_infrared_bands_[cm⁻¹,km/mol]": [[1116, 17], [2388, 48], [2398, 57]], "atoms_Å": "P 0.000 0.000 0.000; H -0.328 -0.285 1.355; H 1.155 -0.830 0.067"}}, {"species": "iPr", "name": "isopropyl radical", "formula": "C3H7", "smiles": "C[CH]C", "spin": "doublet", "⟨S²⟩_in_ωB97M-V": 0.754}], "run_times": ["search over shapes, conformers and spins, with the learned potential OrbMol-v2, 3 runs (3 to 13 atoms): 6 to 24 s each on 4 vCPUs (AMD EPYC, Intel Xeon).", "PBE0-D3(BJ) relaxations and vibrations, in the DFT code, 3 runs (3 to 13 atoms): 12 to 75 s each on 4 vCPUs (AMD EPYC).", "single points in four functionals, with PBE0's charges and bond orders, in the DFT code, 3 runs (3 to 13 atoms): 11 to 78 s each on 4 vCPUs (AMD EPYC).", "CCSD(T) in a triple-zeta basis, and MP2 in a quadruple-zeta one, in the DFT code (13 atoms): 32 s on 16 vCPUs (AMD EPYC).", "CCSD(T) in a triple-zeta basis, and MP2 in a quadruple-zeta one, in the DFT code (3 atoms): 4 s on 4 vCPUs (AMD EPYC).", "CCSD(T) in a triple-zeta basis, and MP2 in a quadruple-zeta one, in the DFT code (10 atoms): 24 s on 8 vCPUs (AMD EPYC).", "PBE0-D3(BJ) single points of the two unrelaxed fragments, in the DFT code (3 atoms): 6 s on 4 vCPUs (AMD EPYC)."]}